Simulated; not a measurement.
{"formula": "C14H10CdN6O6", "space_group": "C2/c", "property": "electric field gradients and quadrupole couplings", "method": {"name": "r²SCAN+rVV10", "program": "dft", "known_error": "In our tests on 74 crystals, 83 quadrupole couplings of various elements lay typically 10% from the measured ones, and within 25% four times in five, though small ones can be far off."}, "notes": ["The gradients are for atoms at rest. Vzz is the tensor's principal value of largest size. A coupling is the size of eQVzz/h, for the isotope's tabulated quadrupole moment Q (Stone, IAEA, INDC(NDS)-0833, 2021). A site's number counts its element's sites in the structure's order.", "Our tests had no ²H, and no ¹⁴N in a molecule. Where water or a CH₃, NH₃ or NH₄ group turns, a measured coupling is an average, and can be far smaller.", "The remaining notes are on the crystal's structure and ground state.", "The gap in r²SCAN+rVV10 is typically 20 to 30% too narrow, by our tests."], "caution": "Some of these results are doubtful; see the notes after them.", "structure": {"cell": {"a": 11.602, "b": 11.758, "c": 11.922, "beta": 102.63}, "sites": [["Cd", "4e", 0, 0.1839, 0.25], ["C", "8f", 0.0173, 0.3294, 0.4833], ["C", "8f", 0.0187, 0.3781, 0.9232], ["C", "8f", 0.1392, 0.29, 0.4914], ["C", "8f", 0.1346, 0.4141, 0.9362], ["C", "8f", 0.1699, 0.3502, 0.1306], ["C", "8f", 0.2122, 0.4004, 0.0421], ["C", "8f", 0.23, 0.3126, 0.5866], ["O", "8f", 0.0181, 0.0066, 0.3734], ["O", "8f", 0.1386, 0.0919, 0.6182], ["O", "8f", 0.1557, 0.0757, 0.1964], ["N", "8f", 0.0583, 0.3153, 0.1184], ["N", "8f", 0.0918, 0.0054, 0.6458], ["N", "8f", 0.1621, 0.2278, 0.405], ["H", "8f", 0.043, 0.3871, 0.6587], ["H", "8f", 0.166, 0.4522, 0.8657], ["H", "8f", 0.217, 0.3646, 0.6576], ["H", "8f", 0.1964, 0.0726, 0.9439], ["H", "8f", 0.2273, 0.3382, 0.2148]], "relaxed_in": "r²SCAN+rVV10", "starting_structure": "a measured one from the Crystallography Open Database"}, "values": {"sites": {"Cd": {"Vzz_1e21_V_per_m2": -3.37, "asymmetry": 0.51}, "C1": {"Vzz_1e21_V_per_m2": 2.34, "asymmetry": 0.7}, "C2": {"Vzz_1e21_V_per_m2": 2.79, "asymmetry": 0.22}, "C3": {"Vzz_1e21_V_per_m2": 2.49, "asymmetry": 0.69}, "C4": {"Vzz_1e21_V_per_m2": 4.08, "asymmetry": 0.05}, "C5": {"Vzz_1e21_V_per_m2": 3.31, "asymmetry": 0.77}, "C6": {"Vzz_1e21_V_per_m2": 3.51, "asymmetry": 0.12}, "C7": {"Vzz_1e21_V_per_m2": 3.17, "asymmetry": 0.73}, "O1": {"Vzz_1e21_V_per_m2": 21.3, "asymmetry": 0.75, "isotope": "17O", "quadrupole_coupling_size_MHz": 13.2, "highest_NQR_line_MHz": 3.63}, "O2": {"Vzz_1e21_V_per_m2": 20.9, "asymmetry": 0.99, "isotope": "17O", "quadrupole_coupling_size_MHz": 12.9, "highest_NQR_line_MHz": 3.43}, "O3": {"Vzz_1e21_V_per_m2": 21.9, "asymmetry": 0.58, "isotope": "17O", "quadrupole_coupling_size_MHz": 13.6, "highest_NQR_line_MHz": 3.85}, "N1": {"Vzz_1e21_V_per_m2": -7.89, "asymmetry": 0.17, "Vzz_axis": "at 58° to its shortest bond (to C)", "isotope": "14N", "quadrupole_coupling_size_MHz": 3.9, "highest_NQR_line_MHz": 3.09}, "N2": {"Vzz_1e21_V_per_m2": 0.47, "asymmetry": 0.33, "Vzz_axis": "at 72° to its shortest bond (to O)", "isotope": "14N", "quadrupole_coupling_size_MHz": 0.234, "highest_NQR_line_MHz": 0.195}, "N3": {"Vzz_1e21_V_per_m2": -8.48, "asymmetry": 0.33, "Vzz_axis": "at 59° to its shortest bond (to C)", "isotope": "14N", "quadrupole_coupling_size_MHz": 4.19, "highest_NQR_line_MHz": 3.49}, "H1": {"Vzz_1e21_V_per_m2": 2.92, "asymmetry": 0.08, "isotope": "2H", "quadrupole_coupling_size_MHz": 0.202, "highest_NQR_line_MHz": 0.155}, "H2": {"Vzz_1e21_V_per_m2": 2.78, "asymmetry": 0.04, "isotope": "2H", "quadrupole_coupling_size_MHz": 0.192, "highest_NQR_line_MHz": 0.146}, "H3": {"Vzz_1e21_V_per_m2": 2.77, "asymmetry": 0.08, "isotope": "2H", "quadrupole_coupling_size_MHz": 0.191, "highest_NQR_line_MHz": 0.147}, "H4": {"Vzz_1e21_V_per_m2": 2.72, "asymmetry": 0.05, "isotope": "2H", "quadrupole_coupling_size_MHz": 0.188, "highest_NQR_line_MHz": 0.143}, "H5": {"Vzz_1e21_V_per_m2": 2.71, "asymmetry": 0.08, "isotope": "2H", "quadrupole_coupling_size_MHz": 0.188, "highest_NQR_line_MHz": 0.144}}}, "ground_state": {"method": "r²SCAN+rVV10", "program": "dft", "energy_above_hull_meV_per_atom": 427, "magnetic_order": "none"}, "notes_on_the_results": {"notes": ["By Löwdin's projections, N1's p orbital along the axis of Vzz holds 1.60 electrons, and the two across it 1.18 each on average; N2's p orbital along the axis of Vzz holds 0.98 electrons, and the two across it 1.07 each on average; N3's p orbital along the axis of Vzz holds 1.60 electrons, and the two across it 1.15 each on average. These counts move charge from anions to cations, so they compare only between sites with like neighbours, and to about 0.03 electron. In our tests such counts followed large changes of a gradient, but not always those of about 10%.", "Where the asymmetry is near 1, Vzz's sign and axis say little."]}, "run_times": {"this_property": ["r²SCAN+rVV10 single point with electric field gradients (74 atoms, 50 k-points): 33 s on 16 vCPUs (Intel Xeon).", "r²SCAN+rVV10 single point (74 atoms, 50 k-points): 51 s on 16 vCPUs (AMD EPYC).", "Together these used 22 vCPU-minutes."]}}